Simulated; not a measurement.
{"formula": "NaH2PO4·H2O", "space_group": "Pna2_1", "property": "electronic permittivity and Born charges", "method": {"name": "HSE06 perturbation theory, with the ions held, on the structure from r²SCAN", "program": "dft", "known_error": "In our tests of HSE06 on 19 crystals without moments, the electronic permittivity was typically 2% from the measured one, and at worst 35% too low, but no tested crystal was molecular or hydrogen-bonded."}, "notes": ["The indices and the reflectance, at normal incidence, hold well below the gap and above the vibrations, and the polarisability is by Clausius and Mossotti's relation. A single permittivity is a mean over directions, and the single index and the reflectance follow from the mean electronic permittivity. The principal indices are listed lowest first, and the birefringence is their spread.", "Tensors have x along a and y in the plane of a and b, and a Born tensor is that of the atom at its site's listed position, with a row for each direction of the field. An element's sites are numbered in the structure's order.", "The structure's stability wasn't tested in HSE06.", "The remaining notes are on the crystal's structure and ground state.", "The gap in r²SCAN is typically 20 to 30% too narrow, by our tests."], "caution": "The crystal's structure or ground state is in some doubt; see the notes after the results.", "structure": {"cell": {"a": 7.567, "b": 7.823, "c": 7.344}, "sites": [["Na", "4a", 0.0015, 0.0154, 0], ["H", "4a", 0.0521, 0.3913, 0.0197], ["H", "4a", 0.1929, 0.7323, 0.7712], ["H", "4a", 0.2128, 0.6607, 0.1347], ["H", "4a", 0.2226, 0.4086, 0.2571], ["P", "4a", 0.1251, 0.3765, 0.7354], ["O", "4a", 0.0425, 0.5462, 0.1546], ["O", "4a", 0.076, 0.2984, 0.9281], ["O", "4a", 0.1657, 0.2119, 0.6195], ["O", "4a", 0.163, 0.8534, 0.7687], ["O", "4a", 0.2202, 0.9953, 0.2471]], "relaxed_in": "r²SCAN", "starting_structure": "a calculated one from the Materials Project"}, "values": {"electronic_permittivity": 2.16, "refractive_index": 1.47, "principal_refractive_indices": [1.446, 1.478, 1.48], "birefringence": 0.034, "reflectance_below_the_gap": 0.036, "electronic_polarisability_Å3_per_formula_unit": 7.22, "electronic_permittivity_tensor": [[2.18, 0, 0], [0, 2.19, 0], [0, 0, 2.09]], "born_charges_e": [{"site": "Na", "mean": 1.12, "tensor": [[1.15, -0.01, 0.08], [0.01, 1.12, -0.08], [0, -0.09, 1.1]]}, {"site": "H1", "mean": 0.79, "tensor": [[0.37, -0.22, -0.18], [-0.11, 0.89, 0.56], [-0.14, 0.81, 1.09]]}, {"site": "H2", "mean": 0.52, "tensor": [[0.27, 0.02, 0.02], [-0.06, 0.88, 0.04], [0.01, 0.03, 0.42]]}, {"site": "H3", "mean": 0.82, "tensor": [[1.39, 0.63, -0.07], [0.7, 0.74, -0.08], [0.01, -0.02, 0.33]]}, {"site": "H4", "mean": 0.5, "tensor": [[0.57, -0.27, 0.12], [-0.26, 0.52, -0.12], [0.1, -0.07, 0.41]]}, {"site": "P", "mean": 3.15, "tensor": [[3.39, -0.36, -0.01], [0.01, 2.99, 0.24], [0.18, -0.14, 3.08]]}, {"site": "O1", "mean": -1.71, "tensor": [[-2.24, 0.26, 0.41], [0.16, -1.52, -0.26], [0.42, -0.51, -1.38]]}, {"site": "O2", "mean": -1.39, "tensor": [[-0.93, 0.05, 0.27], [-0.01, -1.2, -0.1], [0.28, -0.04, -2.05]]}, {"site": "O3", "mean": -1.42, "tensor": [[-1.52, 0.66, 0.19], [0.52, -1.74, -0.43], [0.08, -0.37, -1.01]]}, {"site": "O4", "mean": -0.95, "tensor": [[-0.81, -0.14, 0.02], [-0.13, -1.13, 0.04], [0.03, 0.01, -0.93]]}, {"site": "O5", "mean": -1.42, "tensor": [[-1.63, 0.29, 0.02], [0.35, -1.56, -0.11], [0.04, -0.02, -1.08]]}]}, "measured": ["Measured: refractive index 1.4852 (orthorhombic, single listed value).", "Measured: refractive index 1.456.", "Measured on NaPO3(H2O)2 (triclinic): size of the birefringence 0.009 (at 589 nm)."], "ground_state": {"method": "r²SCAN", "program": "dft", "energy_above_hull_meV_per_atom": 1, "magnetic_order": "none"}, "notes_on_the_results": {"notes": ["The remaining notes are on the crystal's structure and ground state.", "Learned potentials relaxed some other structures of this formula and put them higher, and DFT didn't calculate them, so one may still be lower."]}, "run_times": {"this_property": ["HSE06 single point (44 atoms, 8 k-points): 23 s on 16 vCPUs (Intel Xeon).", "HSE06 DFPT permittivity and Born charges with their ground state (44 atoms, 8 k-points, further k-points of its own for the field's response): 2.7 min on 16 vCPUs (Intel Xeon).", "Together these used 49 vCPU-minutes."]}}